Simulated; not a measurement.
{"formula": "TiO2", "space_group": "P4_2/mnm", "property": "a dopant's or impurity's charge states, levels and formation energy", "of": {"defect": "F on O's site"}, "series": ["Guests on O's site in TiO2 (P4_2/mnm)", "F on O's site in different crystals"], "results": {"r²SCAN": {"method": {"name": "r²SCAN supercell at one k-point, searched from several starting structures in PBEsol, corrected for its size, and set against HSE06's band edges, with the energies of the states that are stable or nearly so from a larger supercell of 192 atoms", "program": "VASP 6.6.1 for the supercells and the alignment of the band edges, and our DFT code for the host's permittivities, gap in HSE06 and competing phases, with our own scripts for the search, the relaxations and the size correction", "known_error": "As it's run here, 16 levels of single donors were 0.12 eV from measured ones on average, or 39% of their mean depth. It gave no value for 4 more, which may be the harder ones. The tests of the method as it's run here weren't blind: the calculation, and our rules for which values count, were refined after results on those cases had been seen, though nothing was fitted to them. With earlier builds and no larger supercell, a blind test missed our pass mark on 20 donors, whose depths were 0.15 eV from measured ones on average (75% of the mean depth). Formation energies were checked only for 8 interstitial 3d metals in Si, and were 0.43 eV (16%) from measured ones on average, and mostly too low.", "formation_energies": "They are VASP's, all lowered by 0.14 eV, which is our DFT code's difference from it on single points at a charge of +1, each with its own elements. That is because VASP's PAW files here are lighter."}, "values": {"host_band_gap_in_HSE06_eV": 3.38, "stable_charges": [1, 0], "further_charges_may_be_stable": true, "transition_levels": [{"charges": "+1/0", "rests_on": "the carrier's orbital in the distorted cell without it, which avoids self-interaction", "above_valence_band_eV": 3.26, "below_conduction_band_eV": 0.12, "kind": "electron localised at the defect"}], "formation_energy_with_fermi_level_at_valence_band_top_eV": {"+1": -3.14, "0": 0.12}, "formation_energy_with_fermi_level_in_mid_gap_eV": -1.45, "growth_for_these_energies": {"favours_the_defect": "most", "chemical_potentials_from_elements_at_0_K_eV": {"F": -4.1, "O": -3.71}, "in_equilibrium_with": ["solid Ti₂O₃F from Alexandria"]}, "unpaired_electrons": {"+1": 0, "0": 1}}, "bader_charges": {"method": "Bader's partition of r²SCAN's density in our DFT code, on VASP's structures and spins, in units of e. They are usually much smaller than formal charges.", "by_the_cell's_charge": {"+1": {"guest": -0.78, "atom_that_it_replaces": -1.19, "nearest_neighbours": [{"element": "Ti", "count": 3, "mean_charge": 2.38, "in_the_perfect_crystal": 2.38}, {"element": "O", "count": 1, "mean_charge": -1.2, "in_the_perfect_crystal": -1.19}]}}}, "second_code": {"method": "Our DFT code repeated the stable states in r²SCAN as single points on VASP's structures and spins, with its own PAW files and its own energies of the elements. It then searched each for a lower electronic state, with the spin free and the atoms held. The structures, the band edges, any change in a larger supercell and any hydrogen-like estimate are taken from the first calculation, so those aren't checked. For a localised carrier only the closed shell at its structure was repeated, since its energy is taken from that.", "levels_above_valence_band": {"(+1/0)": {"VASP_eV": 3.26, "dft_eV": 3.28, "difference_as_percent_of_the_gap": 0.5}}, "formation_energy_from_the_elements_in_mid_gap": {"VASP_eV": -1.71, "dft_eV": -1.85, "difference_as_percent": -8.4}, "search_by_charge": {"+1": "It found no state more than 0.05 eV lower."}}}, "HSE06": {"method": {"name": "HSE06 supercell at one k-point, with the atoms relaxed from where r²SCAN left them after a search in PBEsol, and corrected for its size, with r²SCAN's changes of energy in a larger supercell of 192 atoms", "program": "Our DFT code, after the semilocal runs in VASP 6.6.1, with our own scripts for the search, the relaxations and the size correction", "known_error": "As it's run here, 19 levels of single donors were 0.10 eV from measured ones on average, or 32% of their mean depth. It gave no value for 1 more, which may be the harder ones. The tests of the method as it's run here weren't blind: the calculation, and our rules for which values count, were refined after results on those cases had been seen, though nothing was fitted to them. With an earlier build of VASP, no larger supercell and the atoms held, a blind test missed our pass mark on 20 donors, whose depths were 0.13 eV from measured ones on average (59% of the mean depth)."}, "values": {"host_band_gap_eV": 3.42, "stable_charges": [1, 0], "further_charges_may_be_stable": true, "transition_levels": [{"charges": "+1/0", "above_valence_band_eV": 3.21, "below_conduction_band_eV": 0.21}], "capture_of_a_carrier": {"charge_before": 0, "captures": "hole", "zero_phonon_line_eV": 3.21, "relaxation_energy_eV": 0.97, "mean_phonon_energy_meV": 82, "huang_rhys_factor": 11.8, "classical_barrier_to_nonradiative_capture_eV": 1.29, "emission_peak_if_radiative_eV": 2.24, "emission_width_at_300_K_eV": 0.69}}}, "DD-RSH-CAM": {"method": {"name": "DD-RSH-CAM supercell at one k-point, with the atoms relaxed from where r²SCAN left them after a search in PBEsol, and corrected for its size, with r²SCAN's changes of energy in a larger supercell of 192 atoms", "program": "Our DFT code, after the semilocal runs in VASP 6.6.1, with our own scripts for the search, the relaxations and the size correction", "known_error": "As it's run here, 20 levels of single donors were 0.15 eV from measured ones on average, or 50% of their mean depth, and mostly too deep. The tests of the method as it's run here weren't blind: the calculation, and our rules for which values count, were refined after results on those cases had been seen, though nothing was fitted to them. With an earlier build of VASP, no larger supercell and the atoms held, a blind test missed our pass mark on 17 donors, whose depths were 0.19 eV from measured ones on average (79% of the mean depth)."}, "values": {"host_band_gap_eV": 4.12, "stable_charges": [1, 0], "further_charges_may_be_stable": true, "transition_levels": [{"charges": "+1/0", "above_valence_band_eV": 3.44, "below_conduction_band_eV": 0.68}], "capture_of_a_carrier": {"charge_before": 0, "captures": "hole", "zero_phonon_line_eV": 3.44, "relaxation_energy_eV": 1.18, "mean_phonon_energy_meV": 83, "huang_rhys_factor": 14.3, "classical_barrier_to_nonradiative_capture_eV": 1.07, "emission_peak_if_radiative_eV": 2.25, "emission_width_at_300_K_eV": 0.77}}}}, "agreement": "The functionals r²SCAN, HSE06 and DD-RSH-CAM agree that this defect can turn positive (a donor level), and that it is stable at a charge of +1 and 0. A level counts here however deep it is, and needn't dope the crystal. Further charges may be stable in each. The one level that can be compared is (+1/0): r²SCAN, HSE06 and DD-RSH-CAM put it 96%, 94% and 83% of the way up their gaps, and differ by 13% of the gap. These results aren't independent: the hybrids start from r²SCAN's structures and spins, or from each other's, and try no other charge, and r²SCAN takes HSE06's band edges.", "formation_energy_from_the_elements_in_mid_gap": {"about": "The guest comes from its element at 0 K, and any atom that it replaces returns to its own, so no compound limits their chemical potentials. The Fermi level is in the middle of HSE06's gap, and each method has its own lowest charge there. The elements have r²SCAN's structures and magnetic orders in each method, but for weak moments and moves worth under 0.05 eV, and any change that r²SCAN found in a larger supercell is added in each. Unless it's noted otherwise, the r²SCAN and rev-vdW-DF2 values are VASP's, shifted by our DFT code's difference from it on single points in r²SCAN. The HSE06 value comes from the same code and supercells as its levels, with no dispersion forces. The rev-vdW-DF2 value comes from single points in VASP on r²SCAN's structures and spins, at each charge within 0.5 eV of the lowest in r²SCAN. HSE06's and rev-vdW-DF2's formation energies haven't been checked against measurements.", "r²SCAN": {"program": "VASP, shifted towards our DFT code", "charge": 1, "energy_eV": -1.85}, "HSE06": {"program": "our DFT code", "charge": 1, "energy_eV": -2.0, "by_charge_with_fermi_level_at_valence_band_top_eV": {"+1": -3.71, "0": -0.51}}, "rev-vdW-DF2": {"program": "VASP, shifted towards our DFT code", "charge": 1, "energy_eV": -1.61}, "agreement": {"on_the_sign": "they agree", "spread_eV": 0.39, "spread_as_percent_of_the_mean_size": 21}}, "explaining_quantities": {"about": "These are for the first supercell, and the charges that came out stable, except those whose energy is only an estimate. Each functional relaxes from the last one's structure, and stops once it's predicted to gain under 8 meV more (16 in r²SCAN, after its first step), so distances may be a few hundredths of an Å off its own minimum, or still the last one's. One k-point can split bonds that should be equal, by as much as 6% for a soft centre in a narrow gap, and so a splitting of that size doesn't show a real distortion. A guest's move off its site may be false too. Orbitals are Kohn–Sham ones at the supercell's one k-point, which misses the band edges, and count from that functional's own valence-band top with no correction for the cell's charge, so they aren't transition levels. The nearest atoms needn't all be bonded.", "host_band_edges_on_r²SCAN's_structure_with_the_mean_potentials_aligned": {"r²SCAN": {"valence_band_top_eV": 0.0, "conduction_band_bottom_eV": 2.19}, "HSE06": {"valence_band_top_eV": -0.63, "conduction_band_bottom_eV": 2.75}}, "r²SCAN": {"moments_and_shares": "within VASP's atomic spheres", "nearest_atoms_of_the_replaced_atom_Å": {"Ti": [1.95, 1.95, 1.98]}, "by_charge": {"+1": {"no_atom_moved_in_this_functional": true, "nearest_atoms_Å": {"Ti": [2.12, 2.12, 2.12], "O": [2.55]}, "guest_off_its_site_Å": 0.02, "largest_move_of_a_host_atom_Å": 0.16, "the_cell's_moment_μB": 0, "highest_filled_orbital": {"eV": -0.17, "percent_on_the_guest": 0}, "lowest_empty_orbital": {"eV": 2.4, "percent_on_the_guest": 0}}, "0": {"nearest_atoms_Å": {"Ti": [2.09, 2.13, 2.13], "O": [2.56]}, "guest_off_its_site_Å": 0.03, "largest_move_of_a_host_atom_Å": 0.16, "percent_of_the_trapped_carrier_on_the_guest": 0}}}, "HSE06": {"moments_and_shares": "Hirshfeld's and Voronoi's, in our DFT code", "nearest_atoms_of_the_replaced_atom_Å": {"Ti": [1.94, 1.94, 1.99]}, "by_charge": {"+1": {"nearest_atoms_Å": {"Ti": [2.12, 2.13, 2.14], "O": [2.54]}, "guest_off_its_site_Å": 0.03, "largest_move_of_a_host_atom_Å": 0.19, "the_cell's_moment_μB": 0, "highest_filled_orbital": {"eV": -0.18, "percent_on_the_guest": 0}, "lowest_empty_orbital": {"eV": 3.61, "percent_on_the_guest": 0}}, "0": {"nearest_atoms_Å": {"Ti": [2.08, 2.14, 2.14], "O": [2.55]}, "guest_off_its_site_Å": 0.04, "largest_move_of_a_host_atom_Å": 0.18, "the_cell's_moment_μB": 1, "moment_on_the_guest_μB": 0.0, "highest_filled_orbital": {"eV": 2.3, "percent_on_the_guest": 0}, "lowest_empty_orbital": {"eV": 3.6, "percent_on_the_guest": 0}}}}, "DD-RSH-CAM": {"moments_and_shares": "Hirshfeld's and Voronoi's, in our DFT code", "nearest_atoms_of_the_replaced_atom_Å": {"Ti": [1.94, 1.94, 1.99]}, "by_charge": {"+1": {"nearest_atoms_Å": {"Ti": [2.11, 2.12, 2.15], "O": [2.53]}, "guest_off_its_site_Å": 0.03, "largest_move_of_a_host_atom_Å": 0.19, "the_cell's_moment_μB": 0, "highest_filled_orbital": {"eV": -0.18, "percent_on_the_guest": 0}, "lowest_empty_orbital": {"eV": 4.3, "percent_on_the_guest": 0}}, "0": {"nearest_atoms_Å": {"Ti": [2.09, 2.13, 2.14], "O": [2.54]}, "guest_off_its_site_Å": 0.04, "largest_move_of_a_host_atom_Å": 0.17, "the_cell's_moment_μB": 1, "moment_on_the_guest_μB": 0.0, "highest_filled_orbital": {"eV": 1.86, "percent_on_the_guest": 0}, "lowest_empty_orbital": {"eV": 4.29, "percent_on_the_guest": 0}}}}}, "structure": {"host": {"relaxed_in": "r²SCAN", "relaxed_by": "our DFT code", "cell": {"a": 4.596, "c": 2.953}, "sites": [["Ti", "2a", 0, 0, 0], ["O", "4f", 0.3046, 0.3046, 0]], "starting_structure": "a measured one from the Crystallography Open Database"}, "defect_in_r²SCAN": {"supercell_vectors_Å": [[9.193, 0.0, -2.953], [0.0, 4.596, -8.859], [4.596, 9.193, 0.0]], "the_16_nearest_atoms_from_the_guest_by_charge_Å": {"+1": [["Ti", 1.01, 0.99, -1.58], ["Ti", -1.5, -1.5, 0.0], ["Ti", 1.01, 0.99, 1.58], ["O", 1.8, 1.8, 0.0], ["O", -0.48, -2.27, 1.47], ["O", -0.48, -2.28, -1.47], ["O", -2.28, -0.48, 1.46], ["O", -2.27, -0.48, -1.47], ["O", -0.48, 2.3, 1.47], ["O", -0.48, 2.3, -1.47], ["O", 2.3, -0.47, 1.47], ["O", 2.3, -0.48, -1.47], ["O", 0.03, 0.03, 2.95], ["O", 0.03, 0.03, -2.95], ["O", 1.82, -2.78, -0.01], ["O", -2.79, 1.82, 0.0]], "0": [["Ti", -1.48, -1.47, -0.02], ["Ti", 1.01, 1.01, 1.58], ["Ti", 1.0, 1.01, -1.58], ["O", 1.8, 1.81, 0.0], ["O", -0.48, 2.29, 1.46], ["O", 2.29, -0.47, 1.47], ["O", -0.42, -2.28, -1.5], ["O", -0.48, 2.3, -1.47], ["O", 2.3, -0.47, -1.47], ["O", -2.29, -0.42, -1.5], ["O", -0.45, -2.29, 1.5], ["O", -2.3, -0.44, 1.5], ["O", 0.04, 0.04, -2.95], ["O", 0.03, 0.04, 2.95], ["O", 1.84, -2.79, -0.01], ["O", -2.8, 1.83, 0.0]]}}}, "notes": {"on all the methods": ["Charges from +1 to −1 were calculated, in a supercell of 78 atoms whose images lie 9.7 Å apart. There, at one mean-value k-point, away from Γ, VASP relaxed 14 defect structures with PBEsol, and then, with r²SCAN, the best at each charge that the defect held. A relaxation stops, often at its first step in the second functional, once it is predicted to gain under 4 meV more in the first or 8 meV in the second (16 after its first step), and that gain is counted. One that runs out of steps may have up to 50 meV left. The size correction (after Kumagai and Oba) uses a static permittivity of over 200. Of the structures in PBEsol, 4 began from random distortions, at a charge of +1. Where PBEsol left other forms near the best there, the lowest few were relaxed in r²SCAN too. That stage found no clearly lower state that is counted.", "At a charge of −1 the extra electrons spread widely from each of the search's usual starting structures that settled in PBEsol, whose conduction band lies too low. So four distorted starting structures were relaxed again at a k-point where that band lies 0.09 eV higher. None gave a settled structure with those electrons localised in the gap. A DX centre isn't ruled out.", "Only the nearest neighbours are listed, so longer bonds may be left out.", "Every value leaves out spin–orbit coupling, which in r²SCAN hardly changes the host's gap.", "The host was relaxed with its symmetry kept. On a coarser k-mesh that both codes took, VASP's gap with the supercell's PAW files differs from our DFT code's in HSE06 by −0.077 eV (−2.3%), and in DD-RSH-CAM by −0.083 eV (−2.1%). The conduction-band bottom is set by our DFT code's gap, so depths below it from VASP's cells would change by as much against VASP's own.", "DD-RSH-CAM's share of exact exchange comes from the electronic permittivity in r²SCAN, and wasn't made self-consistent. Fitted to the screening in the random-phase approximation on r²SCAN's bands, its inverse range is 1.44 Å⁻¹.", "The search can still miss a lower structure. In 91 settled defects of a random sample, twelve further random starting structures at each charge that they held lowered the least energy at some Fermi level by over 0.1 eV in 11, in r²SCAN's first supercell. The median of those falls was 0.4 eV (17% of the gap), and the largest 1.9 eV. Counting unstable charges too, 27 of 424 states fell by over 0.1 eV. This record's values include no such further random structures.", "To scale any error here, 0.1 eV is 3% of this crystal's gap in HSE06. The tests and other runs of ours that the methods' notes cite mostly used earlier builds of the programs."], "on r²SCAN": ["Aligned by the mean electrostatic potential, HSE06's valence-band top lies 0.63 eV below r²SCAN's, and its conduction-band bottom 0.56 eV above r²SCAN's, whose gap is 2.19 eV with the supercell's settings. Unless it is said below, a deep level stays put while those edges move, so its depth changes by that edge's shift.", "With r²SCAN, VASP also relaxed the states that are stable or nearly so in a larger supercell, of 192 atoms whose images lie 13.0 Å apart, and corrected them likewise. That changed their energies by 0.00 eV at +1 and −0.03 eV at 0 with the electron trapped. The results include those changes, while the structures are the first cell's. Any other charge takes the change of the nearest one that was repeated without a trapped carrier. Counting from the valence-band top, the first cell alone gave (+1/0) at 3.29 eV.", "At the level (+1/0) the electron is localised on a single Ti (one with 1 F and 5 O neighbours). Its energy is taken from the orbital that it fills, in the distorted cell with that orbital empty, since r²SCAN would spread it out, and moves with the conduction-band bottom from r²SCAN to HSE06. It isn't known whether the defect can turn negative, since no starting structure put a second electron into the first one's distortion.", "At a charge of +1, it has 3 Ti at 2.12 Å and 1 O at 2.55 Å, where O had 3 Ti at 1.95 to 1.98 Å and 1 O at 2.54 Å. At a charge of 0 the defect has the localised electron. 55% of its orbital is on one Ti, with 23% in all on two more Ti nearby. The first Ti's 5 bonds to O, of 1.84 to 1.95 Å, lengthen by between 0.04 and 0.07 Å, and its bond to F, of 2.12 Å, shortens by 0.03 Å.", "These further numbers aren't settled. The distortion that traps the electron costs 0.66 eV, so that its light would peak at 2.60 eV.", "F₂ and O₂ are taken as no richer than at 1000 K and 1 bar, and all else is at 0 K. With the Fermi level less than 3.14 eV above the valence-band top its energy is below zero, so it would form until it had pushed the Fermi level back.", "In such a compound of Ti, HSE06's gap may be too wide as well as too narrow, and the levels' depths err with it. The edges' error also passes into the formation energies of charged states, and of those with a shallow or localised carrier.", "The chemical potentials rest on energies at 0 K in r²SCAN, by our DFT code, of the elements, the host and any competing phases, each relaxed within its symmetry and searched for lower magnetic states in small cells. Those phases were picked from lists of known and predicted crystals by earlier calculations and learned potentials' estimates, so one may have been missed. Unmeasured cells that seem to be only the host with a little of the guest weren't counted.", "The formation energy depends only on the difference between the two chemical potentials, and other pairs may give the same.", "The potentials depend on a compound of which our lists have no measured structure. If it isn't really so stable, the defect would usually cost less.", "By these energies, which may misrank them, this crystal lies at least 14 meV per atom above another form of its formula. Competing phases that are at least four fifths that formula were raised by as much for that part of their atoms, or that difference would count many times over."], "on HSE06": ["Our DFT code then relaxed the perfect cell and two of the defect's structures in HSE06, on the same lattice. The perfect cell's atoms moved by up to 0.02 Å, which gained 0.06 eV, and the defect's structures were given the same moves beforehand. The valence-band top and the gap of 3.42 eV are HSE06's by our DFT code for the crystal's own cell, whose atoms were relaxed likewise, but on a k-mesh and with its symmetry kept. That widened the gap by 0.04 eV.", "At each structure's end our DFT code searched for a lower electronic state, with the net spin free. The atoms were held in that search, so it can miss a state that is lower only once they have moved. For the states that count it found none more than 0.03 eV lower.", "With r²SCAN, VASP also relaxed the states that are stable or nearly so in a larger supercell, of 192 atoms whose images lie 13.0 Å apart, and corrected them likewise. That changed their energies by 0.00 eV at +1 and −0.03 eV at 0. HSE06 wasn't run in that cell, and its energies at those charges are given the same changes. Any other charge takes the change of the nearest one that was repeated without a trapped carrier. Where its own electron is spread and not trapped, that state takes the change of the one without it.", "As the Fermi level rises through the gap, the defect's charge goes from +1 to 0. (+1/0) lies 3.21 eV above the valence-band top and 0.21 eV below the conduction-band bottom. No negative state was found to be stable in the gap (but no starting structure put a second electron into the first one's distortion).", "Counting from the valence-band top, the study from r²SCAN's energies, in HSE06's gap of 3.38 eV on r²SCAN's structure, has (+1/0) at 3.26 eV. That study's energy at a charge of 0 isn't plain r²SCAN's, whose self-interaction tends to spread a carrier. The trapped electron's energy is taken from its orbital, as calculated in the same structure without that carrier.", "At a charge of +1, it has 3 Ti at 2.13 Å and 1 O at 2.54 Å, where O had 3 Ti at 1.94 to 1.99 Å and 1 O at 2.52 Å. At a charge of 0, with one unpaired electron and 73% of the atoms' spin on one Ti, it has 3 Ti at 2.08 to 2.14 Å, where O had 3 Ti at 1.94 to 1.99 Å.", "The defect's own relaxation in HSE06 gained 0.02 eV at +1 and 0.08 eV at 0.", "At a charge of 0 the defect can capture a hole from the valence-band top, which frees 3.21 eV. The atoms then move, by 1.2 amu^½ Å in mass-weighted distance, and give 0.97 eV to phonons, so the emission peaks at 2.24 eV. Of that relaxation, 0.30 eV is the correction for the cell's size, mostly for the ions' polarisation beyond it. The motion and its forces are only those within the cell. By the forces that set off that motion, the phonons' mean energy is 82 meV, and so the Huang–Rhys factor is 12. That makes the band 0.66 eV wide at half its height in the cold, and 0.69 eV at 300 K. The two states' parabolas cross 1.3 eV up, which is the classical barrier to capture without light. Any error in HSE06's gap passes into these energies. Stiff modes rule the phonons' mean energy, so the Huang–Rhys factor is a lower bound. This hybrid's light, as it's calculated here, wasn't checked against measurement.", "In such a compound of Ti, HSE06's gap may be too wide as well as too narrow, and the levels' depths err with it."], "on DD-RSH-CAM": ["Our DFT code then relaxed the perfect cell and two of the defect's structures in DD-RSH-CAM, on the same lattice. The perfect cell's atoms moved by up to 0.02 Å, which gained 0.12 eV, and the defect's structures were given the same moves beforehand. The valence-band top and the gap of 4.12 eV are DD-RSH-CAM's by our DFT code for the crystal's own cell, whose atoms were relaxed likewise, but on a k-mesh and with its symmetry kept. That widened the gap by 0.07 eV. DD-RSH-CAM's share of exact exchange falls from 100% at short range to 14% at long range, which is the inverse of the crystal's electronic permittivity, and is half way between at 0.3 Å. Where a band edge is made of d levels whose shell isn't full, DD-RSH-CAM's gap can be far too wide: by 1 to 3 eV in the monoxides from MnO to NiO (Liu et al., 2020, J. Phys.: Condens. Matter 32, 015502). In our tests it is 0.7 eV too wide in TiO₂, whose shell is empty, and in LiCoO₂, whose cobalt has no moment, it is 6.5 eV where HSE06 gives 4.2.", "At each structure's end our DFT code searched for a lower electronic state, with the net spin free. The atoms were held in that search, so it can miss a state that is lower only once they have moved. For the states that count it found none more than 0.03 eV lower.", "With r²SCAN, VASP also relaxed the states that are stable or nearly so in a larger supercell, of 192 atoms whose images lie 13.0 Å apart, and corrected them likewise. That changed their energies by 0.00 eV at +1 and −0.03 eV at 0. DD-RSH-CAM wasn't run in that cell, and its energies at those charges are given the same changes. Any other charge takes the change of the nearest one that was repeated without a trapped carrier. Where its own electron is spread and not trapped, that state takes the change of the one without it.", "As the Fermi level rises through the gap, the defect's charge goes from +1 to 0. (+1/0) lies 3.44 eV above the valence-band top and 0.68 eV below the conduction-band bottom. No negative state was found to be stable in the gap (but no starting structure put a second electron into the first one's distortion).", "Counting from the valence-band top, the study from r²SCAN's energies, in HSE06's gap of 3.4 eV, has (+1/0) at 3.26 eV. That puts (+1/0) 0.11 eV below HSE06's conduction-band bottom. That study's energy at a charge of 0 isn't plain r²SCAN's, whose self-interaction tends to spread a carrier. The trapped electron's energy is taken from its orbital, as calculated in the same structure without that carrier.", "At a charge of +1, it has 3 Ti at 2.11 to 2.15 Å and 1 O at 2.53 Å, where O had 3 Ti at 1.94 to 2.00 Å and 1 O at 2.51 Å. At a charge of 0, with one unpaired electron and 81% of the atoms' spin on one Ti, it has 3 Ti at 2.09 to 2.14 Å and 1 O at 2.54 Å, where O had 3 Ti at 1.94 to 2.00 Å and 1 O at 2.51 Å.", "The defect's own relaxation in DD-RSH-CAM gained 0.02 eV at +1 and 0.15 eV at 0.", "At a charge of 0 the defect can capture a hole from the valence-band top, which frees 3.44 eV. The atoms then move, by 1.3 amu^½ Å in mass-weighted distance, and give 1.18 eV to phonons, so the emission peaks at 2.25 eV. Of that relaxation, 0.31 eV is the correction for the cell's size, mostly for the ions' polarisation beyond it. The motion and its forces are only those within the cell. By the forces that set off that motion, the phonons' mean energy is 83 meV, and so the Huang–Rhys factor is 14. That makes the band 0.74 eV wide at half its height in the cold, and 0.77 eV at 300 K. The two states' parabolas cross 1.1 eV up, which is the classical barrier to capture without light. Any error in DD-RSH-CAM's gap passes into these energies. Stiff modes rule the phonons' mean energy, so the Huang–Rhys factor is a lower bound. This hybrid's light, as it's calculated here, wasn't checked against measurement."]}, "run_times": ["HSE06 single point, with a search for lower states, in our DFT code, 2 runs (78 atoms): 14 to 18 s each on one H200.", "HSE06 relaxation, with a search for lower states, in our DFT code, 3 runs (78 atoms): 19 to 29 s each on one H200.", "HSE06 band edges of the host in our DFT code (6 atoms): 11 s on 16 vCPUs (AMD EPYC).", "HSE06 relaxation of the host's own cell in our DFT code (6 atoms): 34 s on 8 vCPUs (Intel Xeon).", "HSE06 band edges of the host in our DFT code (6 atoms): 11 s on 8 vCPUs (AMD EPYC).", "DD-RSH-CAM single point, with a search for lower states, in our DFT code, 2 runs (78 atoms): 12 to 24 s each on one H200.", "DD-RSH-CAM relaxation, with a search for lower states, in our DFT code, 3 runs (78 atoms): 18 to 61 s each on one H200.", "DD-RSH-CAM band edges of the host in our DFT code (6 atoms): 13 s on 16 vCPUs (AMD EPYC).", "DD-RSH-CAM relaxation of the host's own cell in our DFT code (6 atoms): 21 s on 8 vCPUs (AMD EPYC).", "DD-RSH-CAM band edges of the host in our DFT code (6 atoms): 43 s on 8 vCPUs (Intel Xeon).", "HSE06 single point of a reference in our DFT code, 2 runs (2 atoms): 5 to 10 s each on 8 vCPUs (AMD EPYC).", "r²SCAN single point, with a search for lower states, in our DFT code, 3 runs (78 atoms): 90 to 91 s each on 8 vCPUs (Intel Xeon).", "r²SCAN single point of a reference in our DFT code, 2 runs (2 atoms): 5 to 12 s each on 8 vCPUs (AMD EPYC)."]}